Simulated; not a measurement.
{"title": "The resistivity that dilute F adds to CuAl", "method": "Plane-wave PAW DFT in our DFT code, at 570 eV with a Fermi–Dirac smearing of 0.1 eV. In a small cell of 80 sites, r²SCAN relaxed each defect from one or more shaken starts with no symmetry, and the lowest end was searched for lower electronic and magnetic states in each functional but LAK, which is run without spin, and only where r²SCAN finds no moment. A moment that gains under 0.01 eV is dropped. That form, and up to two within 0.2 eV of it, were then relaxed with their symmetry held in a large cell of 240 sites at the crystal's own lattice, which chose between them. The resistivity is that of a lone defect in the infinite metal, to all orders in the large cell's self-consistent potential (on 3×3×3 k-points), and is averaged over its equivalent sites and orientations. One at.% is one defect for each 100 of the crystal's atoms. Between the sites, a separate search in that small cell began from the host's own relaxed interstitials, with the guest in the place of a neighbouring host atom. Up to five of its lowest new ends were further starts, and were ranked in the large cell too. One is taken if it's lower by about 0.02 eV or more. At the Al site 2d and the Al site 4i (number 1), a separate search in that small cell began with the guest in holes beside the empty site, or in the place of an unlike neighbour that had moved onto it. A few of its lowest new ends were further starts, and were ranked in the large cell too. One is taken if it's lower by about 0.02 eV or more. At the Al site 2d and the Al site 4i (number 1), a lower form of another sort, with the guest well off that site or a host atom off its own, is given separately, as a pair. Its gain is from the final runs, while the energies of the next lowest ends are the relaxations', so the two can differ. PBEsol, RPBE and LAK take the same structure, scaled to their own volume of the crystal. It's the cold, dilute limit, with no phonons, clusters or Kondo effect, and with no spin–orbit coupling unless that is named.", "our tests": "In our r²SCAN tests on about ten symmetric defects in six good metals, a denser mesh or a smearing of 0.04 eV changed the resistivity by at most 2%, and a cell of half the size by at most 4% (or 5% for one very weak scatterer). On 28 impurities' places, about twice as many fresh starts of the same kinds found nothing lower by more than about 0.01 eV, but other kinds of start often did. The functionals' spread is no bound on the error. Every guest between the sites also had a separate search, which began with it in a host atom's place. That found a lower form for about one in twelve, all in compounds, and their records give that form or tell of it. About half of all the guests between the sites also had a wider search in VASP, which led to a form lower than ours for about 4% of them, so some of the rest probably have one too. Where H, B, C, N, O, F, P, S, Cl or Ar stands for a host atom, it was also searched from farther off that site. That found a lower form or pair at about one site in five, as their records say. Other guests had that search only in a few roomy hosts. About 600 of the searched sites also had a wider search in VASP, which led to a still lower form or pair at about 4% of them, so some of the rest probably have one too.", "lab check": "This method passed its lab check on elemental metals. The main method differed from the measured residual resistivities of 67 solutes and vacancies, in 12 elemental metals, by 30% on average, where our limit for passing is 35%. The 6 vacancies were off by a factor of 1.6 on average (5 too high), and the 12 solutes in cobalt by a factor of 1.6 on average (11 too low). The worst was a magnetic solute, too low by a factor of 4.9 in r²SCAN, but within a quarter in three other functionals. The main method differed from 6 less certain values, among them Ru's only two, by a factor of 2.3 on average. We found no measurement for Rh, Ir or a compound.", "host": {"formula": "CuAl", "structure": "space group C2/m", "space group": "C2/m (12)", "a, b and c in r²SCAN, Å": [11.977, 4.065, 6.856], "α, β and γ, degrees": [90.0, 124.9, 90.0]}, "defects": [{"defect": "F as an extra atom that has pushed Cu off its site", "the added resistivity in the dilute limit, in µΩ·cm per at.%, as a mean over directions": {"r²SCAN": 14.8, "PBEsol": 13.6, "RPBE": 13.1, "LAK": 14.7}, "the methods' range, as % of their mean": 12, "that resistivity along each axis, in r²SCAN": {"a": 16.8, "b": 12.5, "c": 13.9}, "that resistivity from the small cell, in r²SCAN": {"relaxed": 14.6}, "the relaxed defect, in r²SCAN": {"nearest atoms' distances from it, Å (and those of their sites in the perfect crystal)": ["1 Al at 1.89 (1.71)", "1 Al at 1.92 (1.84)", "1 Al at 1.98 (1.98)"], "largest move of a host atom, Å": 3.11, "its distance from the nearest site, which is Cu's, Å": 1.57, "host atoms that moved over 1 Å": ["Cu by 3.11 Å, to 2.06 Å from the nearest site, which is Al's"], "swelling of the crystal at a fixed number of sites, Å³, from the stress": 11.8, "Bader charge, e": -1.06}, "search": {"starts": 11, "of which ended in this form": 1, "next lowest ends, in r²SCAN": [{"eV higher, in the large cell": 0.06, "nearest atoms": {"Al": 3}, "shortest distance, Å": 1.89}, {"eV higher, in the large cell": 0.08, "nearest atoms": {"Al": 2}, "shortest distance, Å": 1.8}, {"eV higher, in the small cell": 0.38, "nearest atoms": {"Al": 3}, "shortest distance, Å": 1.84}]}, "doubts": ["Some of these results are doubtful; see the notes after them."], "notes_on_the_results": {"doubts": ["A host atom has moved 3.11 Å from its site, so the method is less reliable for it."]}}, {"defect": "F bound to a vacancy on the Al site 2d", "the added resistivity in the dilute limit, in µΩ·cm per at.%, as a mean over directions": {"r²SCAN": 18.8, "PBEsol": 17.5, "RPBE": 16.6, "LAK": 19.0}, "the methods' range, as % of their mean": 13, "that resistivity along each axis, in r²SCAN": {"a": 22.0, "b": 15.8, "c": 15.9}, "that resistivity from the small cell, in r²SCAN": {"relaxed": 19.3, "with the host's atoms left on their sites": 21.4}, "the relaxed defect, in r²SCAN": {"nearest atoms' distances from it, Å (and those of their sites in the perfect crystal)": ["1 Al at 1.87 (2.01)", "1 Al at 1.90 (2.09)"], "largest move of a host atom, Å": 0.29, "distance from the site's middle, Å": 1.38, "swelling of the crystal at a fixed number of sites, Å³, from the stress": 1.6, "Bader charge, e": -1.0}, "search": {"starts": 6, "of which ended in this form": 5, "next lowest ends, in r²SCAN": [{"eV higher, in the large cell": 0.14, "nearest atoms": {"Al": 1, "Cu": 1}, "shortest distance, Å": 1.79}]}, "doubts": ["Some of these results are doubtful; see the notes after them."], "notes_on_the_results": {"doubts": ["In r²SCAN it's only metastable, since the same atoms are 0.71 eV lower as a pair: F at a vacancy of Cu, near Cu on the Al site 2d."]}}, {"defect": "F bound to a vacancy on the Al site 4i (number 1)", "the added resistivity in the dilute limit, in µΩ·cm per at.%, as a mean over directions": {"r²SCAN": 20.9, "PBEsol": 19.9, "RPBE": 19.6, "LAK": 21.1}, "the methods' range, as % of their mean": 7, "that resistivity along each axis, in r²SCAN": {"a": 26.1, "b": 16.6, "c": 19.2}, "that resistivity from the small cell, in r²SCAN": {"relaxed": 20.8, "with the host's atoms left on their sites": 21.2}, "the relaxed defect, in r²SCAN": {"nearest atoms' distances from it, Å (and those of their sites in the perfect crystal)": ["1 Al at 1.75 (1.70)", "1 Cu at 2.14 (1.87)"], "largest move of a host atom, Å": 0.28, "distance from the site's middle, Å": 1.22, "swelling of the crystal at a fixed number of sites, Å³, from the stress": 3.6, "Bader charge, e": -0.93}, "search": {"starts": 8, "of which ended in this form": 5, "next lowest ends, in r²SCAN": [{"eV higher, in the large cell": 0.01, "nearest atoms": {"Al": 2, "Cu": 1}, "shortest distance, Å": 1.92}, {"eV higher, in the small cell": 0.39, "nearest atoms": {"Al": 1}, "shortest distance, Å": 1.77}, {"eV higher, in the small cell": 0.6, "nearest atoms": {"Al": 1}, "shortest distance, Å": 1.75}]}, "doubts": ["Some of these results are doubtful; see the notes after them."], "notes_on_the_results": {"doubts": ["In r²SCAN it's only metastable, since the same atoms are 0.33 eV lower as a pair: F at a vacancy of Cu, near Cu on the Al site 4i (number 1).", "Another form lies within 0.04 eV, and may be the real one."]}}, {"defect": "F bound to a vacancy on the Al site 4i (number 2)", "the added resistivity in the dilute limit, in µΩ·cm per at.%, as a mean over directions": {"r²SCAN": 14.3, "PBEsol": 13.7, "RPBE": 13.7, "LAK": 14.5}, "the methods' range, as % of their mean": 6, "that resistivity along each axis, in r²SCAN": {"a": 13.5, "b": 15.0, "c": 12.7}, "that resistivity from the small cell, in r²SCAN": {"relaxed": 14.6, "with the host's atoms left on their sites": 14.6}, "the relaxed defect, in r²SCAN": {"nearest atoms' distances from it, Å (and those of their sites in the perfect crystal)": ["1 Al at 1.75 (1.57)", "2 Cu at 2.17 (2.04)"], "largest move of a host atom, Å": 0.18, "distance from the site's middle, Å": 1.33, "swelling of the crystal at a fixed number of sites, Å³, from the stress": 2.7, "Bader charge, e": -0.92}, "search": {"starts": 7, "of which ended in this form": 5, "next lowest ends, in r²SCAN": [{"eV higher, in the small cell": 0.52, "nearest atoms": {"Al": 2, "Cu": 2}, "shortest distance, Å": 1.84}, {"eV higher, in the small cell": 0.58, "nearest atoms": {"Al": 1}, "shortest distance, Å": 1.74}]}}, {"defect": "F bound to a vacancy on the Cu site 2a", "the added resistivity in the dilute limit, in µΩ·cm per at.%, as a mean over directions": {"r²SCAN": 9.72, "PBEsol": 9.17, "RPBE": 9.04, "LAK": 9.81}, "the methods' range, as % of their mean": 8, "that resistivity along each axis, in r²SCAN": {"a": 11.2, "b": 7.91, "c": 9.35}, "that resistivity from the small cell, in r²SCAN": {"relaxed": 9.39, "with the host's atoms left on their sites": 7.73}, "the relaxed defect, in r²SCAN": {"nearest atoms' distances from it, Å (and those of their sites in the perfect crystal)": ["2 Al at 1.77 (1.49)"], "largest move of a host atom, Å": 0.3, "distance from the site's middle, Å": 1.7, "swelling of the crystal at a fixed number of sites, Å³, from the stress": 5.8, "Bader charge, e": -1.02}, "search": {"starts": 6, "of which ended in this form": 6}}, {"defect": "F bound to a vacancy on the Cu site 4i (number 1)", "the added resistivity in the dilute limit, in µΩ·cm per at.%, as a mean over directions": {"r²SCAN": 16.0, "PBEsol": 15.2, "RPBE": 15.0, "LAK": 16.2}, "the methods' range, as % of their mean": 8, "that resistivity along each axis, in r²SCAN": {"a": 19.3, "b": 14.4, "c": 13.0}, "that resistivity from the small cell, in r²SCAN": {"relaxed": 16.0, "with the host's atoms left on their sites": 13.8}, "the relaxed defect, in r²SCAN": {"nearest atoms' distances from it, Å (and those of their sites in the perfect crystal)": ["1 Al at 1.80 (1.61)", "1 Al at 1.84 (1.54)"], "largest move of a host atom, Å": 0.45, "distance from the site's middle, Å": 1.56, "swelling of the crystal at a fixed number of sites, Å³, from the stress": 3.1, "Bader charge, e": -1.05}, "search": {"starts": 7, "of which ended in this form": 5, "next lowest ends, in r²SCAN": [{"eV higher, in the small cell": 1.67, "nearest atoms": {"Al": 2, "Cu": 1}, "shortest distance, Å": 1.83}]}}, {"defect": "F bound to a vacancy on the Cu site 4i (number 2)", "the added resistivity in the dilute limit, in µΩ·cm per at.%, as a mean over directions": {"r²SCAN": 12.7, "PBEsol": 11.7, "RPBE": 11.0, "LAK": 12.9}, "the methods' range, as % of their mean": 16, "that resistivity along each axis, in r²SCAN": {"a": 15.5, "b": 9.86, "c": 12.0}, "that resistivity from the small cell, in r²SCAN": {"relaxed": 13.0, "with the host's atoms left on their sites": 12.6}, "the relaxed defect, in r²SCAN": {"nearest atoms' distances from it, Å (and those of their sites in the perfect crystal)": ["1 Al at 1.88 (1.71)", "1 Al at 1.93 (1.84)", "1 Al at 1.99 (1.98)"], "largest move of a host atom, Å": 0.28, "distance from the site's middle, Å": 1.57, "swelling of the crystal at a fixed number of sites, Å³, from the stress": 3.8, "Bader charge, e": -1.07}, "search": {"starts": 7, "of which ended in this form": 5, "next lowest ends, in r²SCAN": [{"eV higher, in the small cell": 0.63, "nearest atoms": {"Al": 2}, "shortest distance, Å": 1.82}, {"eV higher, in the small cell": 0.93, "nearest atoms": {"Al": 2, "Cu": 1}, "shortest distance, Å": 1.79}]}}], "lower pairs": [{"defect": "F at a vacancy of Cu, near Cu on the Al site 2d", "the added resistivity in the dilute limit, in µΩ·cm per at.%, as a mean over directions": {"r²SCAN": 20.5, "PBEsol": 19.6, "RPBE": 19.1, "LAK": 20.7}, "the methods' range, as % of their mean": 8, "its energy less that of F bound to a vacancy on the Al site 2d, which has the same atoms, eV": {"r²SCAN": -0.71, "PBEsol": -0.63, "RPBE": -0.62}, "that resistivity along each axis, in r²SCAN": {"a": 24.3, "b": 18.6, "c": 17.2}, "that resistivity from the small cell, in r²SCAN": {"relaxed": 20.8}, "the relaxed defect, in r²SCAN": {"nearest atoms' distances from it, Å (and those of their sites in the perfect crystal)": ["1 Al at 1.79 (1.59)", "1 Al at 1.81 (1.56)"], "largest move of a host atom, Å": 2.39, "distance from the site's middle, Å": 2.59, "its distance from the nearest site, which is Cu's, Å": 1.54, "host atoms that moved over 1 Å": ["Cu by 2.39 Å, to 0.14 Å from the nearest site, which is Al's"], "swelling of the crystal at a fixed number of sites, Å³, from the stress": 0.6, "Bader charge, e": -1.03}, "search": {"starts": 8, "of which ended in this form": 1, "next lowest ends, in r²SCAN": [{"eV higher, in the large cell": 0.02, "nearest atoms": {"Al": 3}, "shortest distance, Å": 1.87}, {"eV higher, in the large cell": 0.71, "nearest atoms": {"Al": 2}, "shortest distance, Å": 1.87}]}, "doubts": ["Some of these results are doubtful; see the notes after them."], "notes_on_the_results": {"doubts": ["In r²SCAN the pair is hardly bound, if at all, as its energy is +0.11 eV against two separate defects, F bound to a vacancy on the Cu site 4i (number 1) and Cu on the Al site 2d.", "Another form lies within 0.04 eV, and may be the real one."]}}, {"defect": "F at a vacancy of Cu, near Cu on the Al site 4i (number 1)", "the added resistivity in the dilute limit, in µΩ·cm per at.%, as a mean over directions": {"r²SCAN": 20.0, "PBEsol": 19.1, "RPBE": 18.7, "LAK": 20.2}, "the methods' range, as % of their mean": 8, "its energy less that of F bound to a vacancy on the Al site 4i (number 1), which has the same atoms, eV": {"r²SCAN": -0.33, "PBEsol": -0.38, "RPBE": -0.32}, "that resistivity along each axis, in r²SCAN": {"a": 23.9, "b": 17.9, "c": 17.1}, "that resistivity from the small cell, in r²SCAN": {"relaxed": 20.4}, "the relaxed defect, in r²SCAN": {"nearest atoms' distances from it, Å (and those of their sites in the perfect crystal)": ["1 Al at 1.83 (1.59)", "1 Al at 1.89 (2.10)"], "largest move of a host atom, Å": 2.42, "distance from the site's middle, Å": 1.99, "its distance from the nearest site, which is Cu's, Å": 1.5, "host atoms that moved over 1 Å": ["Cu by 2.42 Å, to 0.88 Å from the nearest site, which is Al's"], "swelling of the crystal at a fixed number of sites, Å³, from the stress": 0.4, "Bader charge, e": -1.02}, "search": {"starts": 10, "of which ended in this form": 1, "next lowest ends, in r²SCAN": [{"eV higher, in the large cell": 0.1, "nearest atoms": {"Al": 2}, "shortest distance, Å": 1.77}, {"eV higher, in the large cell": 0.17, "nearest atoms": {"Al": 3}, "shortest distance, Å": 1.89}, {"eV higher, in the large cell": 0.33, "nearest atoms": {"Al": 1, "Cu": 1}, "shortest distance, Å": 1.75}]}, "doubts": ["Some of these results are doubtful; see the notes after them."], "notes_on_the_results": {"doubts": ["A host atom has moved 2.42 Å from its site, so the method is less reliable for it.", "In r²SCAN the pair is hardly bound, if at all, as its energy is +0.04 eV against two separate defects, F bound to a vacancy on the Cu site 4i (number 1) and Cu on the Al site 4i (number 1)."]}}], "where it sits": {"about": "Each place's energy over the lowest one's, in eV, with any host atom that it replaces returned to the crystal. Vibrations are left out, and this doesn't say how much dissolves. Those of the lower pairs that have a displaced host atom are left out of all this, and can be the lowest near a bound. The energies depend on the host's chemical potentials, and are given at the two outer bounds, where one of its own point defects costs nothing. A compound that forms a second phase first can stop an eV or more short of either. A functional is left out if those defects lack it, or if in it they would form by themselves. A place that is lowest at both bounds is lowest at any composition, and otherwise these don't settle it.", "at the bound that is rich in Cu": {"as an extra atom that has pushed Cu off its site": {"r²SCAN": 0.05, "PBEsol": 0.12, "RPBE": 0.12}, "bound to a vacancy on the Al site 2d": {"r²SCAN": 0.83, "PBEsol": 0.82, "RPBE": 0.73}, "bound to a vacancy on the Al site 4i (number 1)": {"r²SCAN": 0.72, "PBEsol": 0.85, "RPBE": 0.65}, "bound to a vacancy on the Al site 4i (number 2)": {"r²SCAN": 0.58, "PBEsol": 0.84, "RPBE": 0.6}, "bound to a vacancy on the Cu site 2a": {"r²SCAN": 0.1, "PBEsol": 0.23, "RPBE": 0.17}, "bound to a vacancy on the Cu site 4i (number 1)": {"r²SCAN": 0.0, "PBEsol": 0.0, "RPBE": 0.0}, "bound to a vacancy on the Cu site 4i (number 2)": {"r²SCAN": 0.14, "PBEsol": 0.12, "RPBE": 0.15}}, "at the bound that is rich in Al": {"as an extra atom that has pushed Cu off its site": {"r²SCAN": 0.51, "PBEsol": 0.58, "RPBE": 0.52}, "bound to a vacancy on the Al site 2d": {"r²SCAN": 1.73, "PBEsol": 1.75, "RPBE": 1.53}, "bound to a vacancy on the Al site 4i (number 1)": {"r²SCAN": 1.63, "PBEsol": 1.78, "RPBE": 1.44}, "bound to a vacancy on the Al site 4i (number 2)": {"r²SCAN": 1.49, "PBEsol": 1.77, "RPBE": 1.39}, "bound to a vacancy on the Cu site 2a": {"r²SCAN": 0.1, "PBEsol": 0.23, "RPBE": 0.17}, "bound to a vacancy on the Cu site 4i (number 1)": {"r²SCAN": 0.0, "PBEsol": 0.0, "RPBE": 0.0}, "bound to a vacancy on the Cu site 4i (number 2)": {"r²SCAN": 0.14, "PBEsol": 0.12, "RPBE": 0.15}}, "halfway between those": {"as an extra atom that has pushed Cu off its site": {"r²SCAN": 0.28, "PBEsol": 0.35, "RPBE": 0.32}, "bound to a vacancy on the Al site 2d": {"r²SCAN": 1.28, "PBEsol": 1.28, "RPBE": 1.13}, "bound to a vacancy on the Al site 4i (number 1)": {"r²SCAN": 1.18, "PBEsol": 1.31, "RPBE": 1.04}, "bound to a vacancy on the Al site 4i (number 2)": {"r²SCAN": 1.04, "PBEsol": 1.3, "RPBE": 1.0}, "bound to a vacancy on the Cu site 2a": {"r²SCAN": 0.1, "PBEsol": 0.23, "RPBE": 0.17}, "bound to a vacancy on the Cu site 4i (number 1)": {"r²SCAN": 0.0, "PBEsol": 0.0, "RPBE": 0.0}, "bound to a vacancy on the Cu site 4i (number 2)": {"r²SCAN": 0.14, "PBEsol": 0.12, "RPBE": 0.15}}}, "series": ["The resistivity of F between the sites in conductors for wiring", "The resistivity of foreign atoms between the sites of CuAl", "The resistivity of F in place of an atom in conductors for wiring", "The resistivity of foreign atoms on the Al site 2d of CuAl", "The resistivity of foreign atoms on the Al site 4i (number 1) of CuAl", "The resistivity of foreign atoms on the Al site 4i (number 2) of CuAl", "The resistivity of foreign atoms on the Cu site 2a of CuAl", "The resistivity of foreign atoms on the Cu site 4i (number 1) of CuAl", "The resistivity of foreign atoms on the Cu site 4i (number 2) of CuAl", "The resistivity of F paired with a vacancy or a displaced atom in conductors for wiring"], "structures, in r²SCAN": {"crystal": {"primitive vectors, Å": [[0.0, -4.0646, 0.0], [-5.9887, 2.0323, 0.0005], [-2.067, 2.0323, -5.6235]], "atoms, Å": ["Al -4.0278 0 -2.8115", "Al -2.0112 -2.0323 -3.0278", "Al -6.0445 2.0323 -2.5952", "Al -1.4504 -2.0323 -0.0246", "Al -6.6052 2.0323 -5.5984", "Cu 0 0 0", "Cu -5.9096 0 -4.2724", "Cu -2.146 0 -1.3506", "Cu -3.792 -2.0323 -1.2823", "Cu -4.2636 2.0323 -4.3407"], "supercell, in primitive vectors": [[4, 1, 1], [-2, 1, 1], [-1, -3, 1]]}, "F as an extra atom that has pushed Cu off its site": {"place in the crystal, Å": [-7.11, 5.028, 1.675], "nearest atoms, from there": ["F 0 0 0", "Al -0.996 -0.985 1.275", "Al 1.23 0.969 1.107", "Al -0.317 -0.88 -1.74", "Cu 1.22 1.246 -1.907", "Cu -2.788 -1.027 -0.292", "Cu -0.642 1.054 2.749", "Cu 1.018 -0.992 2.68", "Cu -1.094 -2.957 -0.396", "Al 2.588 -0.917 -1.688", "Al -2.819 1.063 1.277", "Cu 1.279 3.074 -0.052", "Al 1.162 -3.009 0.937", "Al -0.898 3.042 1.171", "Cu 3.22 1.106 -0.313", "Cu -0.992 1.054 -3.098", "Al -0.541 2.999 -1.677", "Al 3.12 -0.985 1.367", "Cu 1.108 -2.934 -1.661", "Al -3.3 1.061 -1.574", "Cu -2.634 -0.949 -2.903", "Cu -0.609 -3.005 2.689", "Cu -2.756 3.121 -0.298", "Cu 1.035 3.107 2.603", "Cu -1.024 -2.992 -3.027", "Al -1.361 -0.969 4.072", "Al -2.894 -3.055 1.339"]}, "F bound to a vacancy on the Al site 2d": {"place in the crystal, Å": [-4.028, 0.0, -2.811], "nearest atoms, from there": ["F 1.005 0.416 -0.846", "Cu -1.855 0.005 -1.476", "Cu 1.826 -0.04 1.566", "Cu 0.256 -2.057 1.524", "Cu -0.281 -2.104 -1.555", "Cu 0.266 2.083 1.592", "Al 0.535 0.013 -2.644", "Al 1.929 1.92 -0.238", "Al -1.952 -1.924 0.22", "Al -0.47 0.002 2.718", "Al -1.95 1.942 0.229", "Cu -0.412 2.196 -1.687", "Al 1.992 -2.042 -0.198", "Cu -1.945 -2.019 2.794", "Al -3.952 0.005 -0.237", "Al 3.956 -0.013 0.271", "Cu -1.951 2.022 2.804", "Cu 1.957 -2.032 -2.8", "Al -0.004 4.02 -0.017", "Al -0.016 -4.053 0.005", "Cu 1.989 2.095 -2.909", "Al 2.567 2.01 2.757", "Al -2.585 -2.027 -2.75", "Al 2.569 -2.04 2.79", "Al -2.644 2.025 -2.781", "Al -3.402 0.001 2.775", "Al 3.419 0.01 -2.818"]}, "F bound to a vacancy on the Al site 4i (number 1)": {"place in the crystal, Å": [-2.011, -2.032, -3.028], "nearest atoms, from there": ["F 1.022 0.642 0.154", "Cu -1.734 0.014 1.714", "Cu -2.271 0.01 -1.361", "Cu 2.229 -0.068 -1.47", "Cu -0.049 -0.008 -2.683", "Al -1.88 -1.952 0.156", "Cu -0.145 -2.086 1.748", "Al -1.925 1.992 0.183", "Al 1.884 2.125 0.522", "Cu -0.262 2.168 1.893", "Al 1.935 -2.105 0.434", "Al 0.521 0.01 2.964", "Al 1.367 -2.057 -2.575", "Al 1.408 2.03 -2.631", "Al -1.48 2.022 -2.613", "Al -1.492 -2.026 -2.629", "Al -3.984 0.001 0.447", "Al 4.017 -0.021 0.179", "Al 0.008 -4.054 0.005", "Al -0.021 4.09 0.038", "Cu 2.005 -2.018 3.013", "Cu 1.993 2.042 3.056", "Al -2.505 -2.015 3.003", "Cu 3.711 2.021 -1.273", "Cu 3.738 -2.058 -1.296", "Al -2.556 2.022 3.044", "Cu 2.122 -0.008 -3.955"]}, "F bound to a vacancy on the Al site 4i (number 2)": {"place in the crystal, Å": [-1.45, -2.032, -0.025], "nearest atoms, from there": ["F 1.332 0 0.045", "Cu -0.714 -2.041 -1.305", "Cu -0.714 2.041 -1.305", "Cu -0.753 2.049 1.304", "Cu -0.753 -2.049 1.304", "Cu 1.438 -2.164 0.029", "Cu 1.438 2.164 0.029", "Cu -2.338 0 -1.249", "Cu -2.374 0 1.355", "Al -0.416 0 2.709", "Al -0.529 0 -2.928", "Al 3.081 0 0.057", "Al 1.38 -2.061 -2.566", "Al 1.38 2.061 -2.566", "Al 1.505 2.074 2.617", "Al 1.505 -2.074 2.617", "Al -3.05 2.03 0.049", "Al -3.05 -2.03 0.049", "Al -0.052 -4.07 -0.003", "Al -0.052 4.07 -0.003", "Al -2.57 -2.024 -2.781", "Al -2.57 2.024 -2.781", "Cu 3.643 2.045 -1.263", "Cu 3.643 -2.045 -1.263", "Cu 3.606 2.053 1.375", "Cu 3.606 -2.053 1.375", "Al 3.39 0 -2.769"]}, "F bound to a vacancy on the Cu site 2a": {"place in the crystal, Å": [0.0, 0.0, 0.0], "nearest atoms, from there": ["F 0 1.697 0", "Al -1.41 -1.934 -0.022", "Al 1.41 -1.934 0.022", "Al 0.035 -0.06 2.525", "Al -0.035 -0.06 -2.525", "Cu -2.203 -0.032 -1.364", "Cu 2.203 -0.032 1.364", "Cu -2.255 -0.026 1.296", "Cu 2.255 -0.026 -1.296", "Al 1.744 1.998 0.031", "Al -1.744 1.998 -0.031", "Al -1.942 2.005 2.785", "Al 1.942 2.005 -2.785", "Al -1.951 -2.029 2.792", "Al 1.951 -2.029 -2.792", "Cu 0 -3.979 0", "Al 1.985 1.995 2.993", "Al -1.985 1.995 -2.993", "Al -2.014 -2.031 -3.018", "Al 2.014 -2.031 3.018", "Cu 0 4.238 0", "Cu -3.811 -2.041 -1.28", "Cu 3.811 -2.041 1.28", "Al -4.545 -0.003 0.022", "Al 4.545 -0.003 -0.022"]}, "F bound to a vacancy on the Cu site 4i (number 1)": {"place in the crystal, Å": [-5.91, 0.0, -4.272], "nearest atoms, from there": ["F -0.602 0.614 1.302", "Al 1.861 -0.01 1.37", "Al -2.081 -0.376 1.005", "Al -0.643 -1.94 -1.164", "Al -0.639 1.994 -1.351", "Cu -2.145 -0.004 -1.435", "Cu 1.662 -2.051 -0.011", "Cu 0.033 -0.004 -2.672", "Cu 1.688 2.075 -0.03", "Al 2.336 0.011 -1.319", "Al -0.098 -2.316 1.741", "Al -0.135 2.313 1.833", "Cu 1.67 -2.008 -2.648", "Cu 1.688 2.019 -2.674", "Cu -0.007 4.03 0.01", "Cu 0.012 -4.108 -0.006", "Cu 2.101 2.017 2.937", "Cu 2.109 -2.018 2.95", "Cu -2.215 -2.04 2.888", "Al -3.574 2.019 -1.387", "Cu -4.342 -0.004 -0.078", "Al -3.592 -2.031 -1.373", "Cu -2.306 2.138 3.075", "Al 1.372 0.008 4.276", "Al -1.555 0.013 4.258", "Cu 3.84 -2.025 -1.341", "Al -2.225 0.003 -3.977"]}, "F bound to a vacancy on the Cu site 4i (number 2)": {"place in the crystal, Å": [-3.792, -2.032, -1.282], "nearest atoms, from there": ["F -1.078 1.072 -0.386", "Al 1.736 0.002 -1.667", "Al -0.713 -1.949 1.219", "Al -0.751 1.968 1.355", "Al -0.218 -1.989 -1.541", "Al 2.241 0.014 1.183", "Cu 1.647 -2.044 -0.083", "Al -0.092 2.049 -1.653", "Al -2.291 -0.061 -1.371", "Cu -0.083 -0.006 2.674", "Cu 1.711 2.097 -0.096", "Cu -2.294 -0.094 1.526", "Cu -0.458 0 -3.109", "Cu 1.562 2.018 2.515", "Cu 1.573 -2.012 2.534", "Cu 0.017 4.031 0.004", "Cu -0.002 -4.046 -0.002", "Cu -2.116 -2.042 -2.997", "Cu -2.094 2.039 -3.051", "Cu -4.317 -0.003 -0.06", "Al -3.669 2.008 1.301", "Al -3.683 -2.053 1.256", "Al 3.73 -2.029 -1.321", "Cu 3.78 -2.017 1.282", "Al 1.825 0.003 4.083", "Al 3.762 2.041 -1.327", "Cu 3.796 2.032 1.28"]}, "F at a vacancy of Cu, near Cu on the Al site 2d": {"place of the site that lost its atom, Å": [-4.028, 0.0, -2.811], "nearest atoms, from there": ["Cu 0.087 0.016 -0.111", "Cu 1.876 0.001 1.497", "Cu 0.24 -2.04 1.49", "Cu 0.242 2.037 1.492", "Cu -0.227 2.077 -1.482", "F -2.506 -0.612 -0.193", "Cu -0.216 -2.101 -1.503", "Al 0.423 -0.008 -2.654", "Al -0.488 -0.007 2.713", "Al 1.975 -1.942 -0.239", "Al 1.99 1.96 -0.226", "Al -1.947 2.25 0.27", "Al -1.981 -2.254 0.361", "Cu -1.959 2.018 2.808", "Al 3.969 -0.003 0.23", "Cu 1.956 2.023 -2.811", "Cu 1.967 -2.035 -2.825", "Cu -1.964 -2.032 2.843", "Al -3.972 0.374 -0.467", "Al 0.071 -4.1 -0.04", "Al 0.063 4.114 -0.029", "Al -2.522 1.936 -2.62", "Al -2.524 -1.995 -2.813", "Al 2.57 -2.028 2.778", "Al 2.571 2.034 2.78", "Al 3.394 -0.002 -2.785", "Al -3.429 -0.013 2.788", "Cu -4.178 -2.137 1.607", "Cu -4.033 0.007 -2.908"]}, "F at a vacancy of Cu, near Cu on the Al site 4i (number 1)": {"place of the site that lost its atom, Å": [-2.011, -2.032, -3.028], "nearest atoms, from there": ["Cu -0.041 0.784 -0.395", "F 1.925 -0.469 0.172", "Cu -1.682 0.001 1.654", "Cu -2.267 -0.008 -1.344", "Cu -0.047 -0.03 -2.706", "Cu -0.154 2.085 1.728", "Al -1.877 -1.982 0.155", "Cu -0.189 -2.133 1.811", "Al -2.039 2.054 0.232", "Al 0.544 -0.009 2.953", "Al 1.931 -2.261 0.566", "Al 1.928 2.313 0.487", "Al 1.432 1.92 -2.364", "Al 1.449 -1.992 -2.568", "Al -1.467 2.013 -2.581", "Al -1.484 -2.023 -2.645", "Al 3.762 -0.018 0.118", "Al -3.994 -0.014 0.442", "Al -0.023 -4.084 0.006", "Al -0.04 4.123 -0.028", "Cu 2.014 2.023 3.029", "Cu 2.009 -2.04 3.068", "Al -2.516 -2.017 3.005", "Al -2.506 2.021 3.031", "Cu 2.131 0.003 -3.902", "Cu 3.749 2.058 -1.244", "Cu 3.795 -2.112 -1.322", "Al 3.476 -0.009 3.067", "Cu 4.207 -2.044 1.727"]}}, "run_times": ["r²SCAN relaxation of the perfect crystal in our DFT code (10 atoms): 43 s on 8 vCPUs (AMD EPYC).", "r²SCAN relaxations from several starts, without symmetry, in our DFT code, 15 runs (80 to 81 atoms): 336 to 3,463 s each on 16 vCPUs (AMD EPYC, AMD EPYC 9755, Intel Xeon, Intel Xeon 6975P-C).", "r²SCAN relaxation in our DFT code (241 atoms): 601 s on 16 vCPUs (AMD EPYC).", "r²SCAN relaxation in our DFT code, in which at least one calculation stopped for want of memory, 15 runs: 293 to 3,184 s each on 16 vCPUs (AMD EPYC, Intel Xeon, Intel Xeon Platinum 8259CL).", "r²SCAN relaxation in our DFT code, 15 runs (240 to 241 atoms): 24 to 44 s each on one H100.", "r²SCAN search for lower electronic states in our DFT code, 4 runs (80 to 81 atoms): 451 to 1,967 s each on 16 vCPUs (AMD EPYC, Intel Xeon).", "PBEsol stresses of the perfect crystal, for its volume, in our DFT code (10 atoms): 108 s on 8 vCPUs (AMD EPYC).", "PBEsol search for lower electronic states in our DFT code, in which at least one calculation stopped for want of memory, 7 runs: 269 to 1,065 s each on 16 vCPUs (AMD EPYC, Intel Xeon, Intel Xeon Platinum 8488C).", "PBEsol search for lower electronic states in our DFT code, 7 runs (80 to 81 atoms): 19 to 31 s each on one H100.", "RPBE stresses of the perfect crystal, for its volume, in our DFT code (10 atoms): 80 s on 8 vCPUs (AMD EPYC).", "RPBE search for lower electronic states in our DFT code, in which at least one calculation stopped for want of memory, 6 runs: 286 to 569 s each on 16 vCPUs (AMD EPYC, Intel Xeon, Intel Xeon 6975P-C).", "RPBE search for lower electronic states in our DFT code, 6 runs (80 to 81 atoms): 19 to 28 s each on one H100.", "r²SCAN residual resistivity in our DFT code, in which at least one calculation stopped for want of memory, 7 runs: 401 to 1,189 s each on 16 vCPUs (AMD EPYC, Intel Xeon, Intel Xeon 6975P-C).", "r²SCAN residual resistivity in our DFT code, 7 runs (240 to 241 atoms): 43 to 50 s each on one H100.", "PBEsol residual resistivity in our DFT code, in which at least one calculation stopped for want of memory, 8 runs: 325 to 1,061 s each on 16 vCPUs (AMD EPYC, Intel Xeon, Intel Xeon 6975P-C).", "PBEsol residual resistivity in our DFT code, 8 runs (240 to 241 atoms): 32 to 58 s each on one H100.", "RPBE residual resistivity in our DFT code, in which at least one calculation stopped for want of memory, 8 runs: 108 to 949 s each on 16 vCPUs (AMD EPYC, AMD EPYC 9755, Intel Xeon, Intel Xeon 6975P-C, Intel Xeon Platinum 8488C).", "RPBE residual resistivity in our DFT code, 8 runs (240 to 241 atoms): 36 to 49 s each on one H100.", "LAK stresses of the perfect crystal, for its volume, in our DFT code (10 atoms): 170 s on 8 vCPUs (AMD EPYC).", "LAK residual resistivity in our DFT code, in which at least one calculation stopped for want of memory, 9 runs: 187 to 475 s each on 16 vCPUs (AMD EPYC, Intel Xeon, Intel Xeon 6975P-C).", "LAK residual resistivity in our DFT code, 9 runs (240 to 241 atoms): 40 to 53 s each on one H100.", "r²SCAN residual resistivity in our DFT code, 17 runs (80 to 240 atoms): 188 to 1,270 s each on 16 vCPUs (AMD EPYC, Intel Xeon, Intel Xeon 6975P-C, Intel Xeon Platinum 8488C).", "r²SCAN single point on the perfect supercell in our DFT code, 2 runs (80 to 240 atoms): 45 to 86 s each on 16 vCPUs (AMD EPYC).", "PBEsol single point on the perfect supercell in our DFT code (240 atoms): 87 s on 16 vCPUs (AMD EPYC).", "RPBE single point on the perfect supercell in our DFT code (240 atoms): 68 s on 16 vCPUs (AMD EPYC).", "r²SCAN stresses of the perfect crystal, for its volume, in our DFT code (10 atoms): 105 s on 8 vCPUs (AMD EPYC).", "r²SCAN search for lower electronic states in our DFT code, in which at least one calculation stopped for want of memory, 5 runs: 510 to 1,757 s each on 16 vCPUs (AMD EPYC, Intel Xeon, Intel Xeon 6975P-C).", "r²SCAN search for lower electronic states in our DFT code, 5 runs (80 atoms): 31 to 35 s each on one H100.", "RPBE search for lower electronic states in our DFT code, 3 runs (80 atoms): 266 to 326 s each on 16 vCPUs (AMD EPYC).", "PBEsol search for lower electronic states in our DFT code, 2 runs (80 atoms): 483 to 711 s each on 16 vCPUs (Intel Xeon, Intel Xeon Platinum 8259CL).", "PBEsol residual resistivity in our DFT code (240 atoms): 768 s on 16 vCPUs (AMD EPYC).", "RPBE residual resistivity in our DFT code (240 atoms): 467 s on 16 vCPUs (AMD EPYC)."]}